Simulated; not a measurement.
{"formula": "Pd3Ge4", "space_group": "R-3m", "property": "orbital make-up of the electronic states", "method": {"name": "r²SCAN, with Löwdin's projections of the states", "program": "our DFT code", "known_error": "In our tests on 61 crystals, our DFT code and VASP agreed within 0.05 eV on a centre and 1 point on a share nine times in ten, but another choice of orbitals often changes a share by 10 to 60% of itself, and typically moves a centre by 0.1 eV, or by 0.3 for an early metal's d and 0.7 for a metal's p."}, "notes": ["Our DFT code projects the states on free atoms' orbitals, made orthogonal by Löwdin's method, and our own script averages over energy, so counts and shares are approximate.", "A shell's centre is the mean energy of the middle 80% of its filled states, over all its element's atoms, and its marks are the means around their 10% and 90% points. Its count includes its share of the bonds, so a formally empty shell has one too.", "Energies are from the Fermi level, and states are counted down to −12 eV, or −17 for Ge 4s and Ge 4p. A shell may have gaps between its marks, so its centre is a mean and needn't be a level. Weight in a distant band can pull a mark far out, and the centre too.", "Densities of states are of both spins, and are converged to about 5%, except beside narrow peaks and in dips. Those at the Fermi level are averaged over about 0.1 eV, so beside a steep edge they take in its tail.", "The rest of the states lies in shells that aren't named, such as most elements' outer s, or in no orbital, as between the atoms. Most metals' empty p shells aren't projected on, so their neighbours' counts and shares take in part of that weight."], "structure": {"cell": {"a": 3.941, "c": 27.169}, "sites": [["Pd", "3a", 0, 0, 0], ["Pd", "6c", 0, 0, 0.0989], ["Ge", "6c", 0, 0, 0.1951], ["Ge", "6c", 0, 0, 0.3805]], "relaxed_in": "r²SCAN", "starting_structure": "a calculated one from the Alexandria database"}, "values": {"filled_shells": {"Pd 4d": {"electrons_per_atom": 9.2, "centre_eV": -3.96, "lower_mark_eV": -5.9, "upper_mark_eV": -2.2}, "Ge 4s": {"electrons_per_atom": 1.5, "centre_eV": -8.6, "lower_mark_eV": -11.2, "upper_mark_eV": -2.2}, "Ge 4p": {"electrons_per_atom": 2.5, "centre_eV": -3.69, "lower_mark_eV": -7.6, "upper_mark_eV": -0.8}}, "states_at_the_fermi_level_per_eV_per_atom": 0.36, "mean_states_per_eV_per_atom_in_ranges_from_the_fermi_level": {"−1.5 to 0 eV": 0.38, "−0.3 to 0 eV": 0.34, "0 to 0.3 eV": 0.38, "0 to 1.5 eV": 0.39}, "shares_at_the_fermi_level_percent": {"Ge 4p": 55, "Pd 4d": 27, "Ge 4s": 13, "the rest": 5}, "states_at_the_fermi_level_per_eV_per_atom_of_its_element": {"Pd 4d": 0.23, "Ge 4s": 0.083, "Ge 4p": 0.35}}, "ground_state": {"method": "r²SCAN", "program": "our DFT code", "energy_above_hull_meV_per_atom": 125, "magnetic_order": "none"}, "notes_on_the_results": {"notes": ["Within 1.5 eV of the Fermi level the density of states, per eV and atom and averaged over about 0.1 eV, is highest (0.50) at the lower end of that range. Within 1.5 eV of the Fermi level it is lowest (0.32) at the upper end of that range."]}, "run_times": {"this_property": ["Our DFT code, r²SCAN single point with density of states (7 atoms, 11×11×11 k-mesh, 19×19×19 k-mesh for the density of states): 24 s on 16 vCPUs (AMD EPYC)."]}}